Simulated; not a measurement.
{"material": "amorphous SiO₂/largely crystalline HfO₂ with an oxide layer of 75% Pm and 25% Ce", "family": "dipole layers between amorphous silica and largely crystalline hafnia", "design": {"dopant": "Ce", "codopant": "Pm", "share": 75}, "added_cations_1e14_per_cm2": {"Ce": 1.81, "Pm": 5.44}, "method": "Learned potentials made this structure. NEP89 quenched the two films, and PET-MAD relaxed them, and then, with every mass set to 25 u, melted the middle of the stack at 5000 K, held it at 3200 K for 4.5 ps, cooled it to 1400 K in 9 ps and then to 100 K, and relaxed it. r²SCAN in our DFT code at 500 eV (PAW, Γ point, dipole correction) then relaxed it for up to 12 steps, towards 0.12 eV/Å. Atoms tagged 0 stayed where the potentials put them, and those tagged 2 moved as one body. The undoped stacks' and crystalline oxides' values were calculated beforehand in our DFT code, with the same PAW files. A threshold shift is the vacuum step of a blank, which is the same stack with a layer of HfO₂, less this stack's. The learned potential is poor for open 4f shells, so it melted La in place of Pm, and only the DFT relaxation tells the two apart. There Pm is trivalent, with its 4f electrons held in the core, so their levels are left out of the gap.", "check_against_measurements": "This method missed its check: for six elements, differences between mean shifts were 0.32 V off, where 0.25 was allowed and predicting no change gives 0.44. That supports a large change's direction, and not its size. The other quantities are unchecked. No measured shift was compared for Ce. No measured shift was compared for Pm.", "limits": "There is no silicon channel, gate metal or fixed charge, and the layer was put at the interface by hand. The potentials have no explicit long-range electrostatics. PET-MAD's energies favour large dipoles more than r²SCAN's do, so it probably exaggerates differences between layers. The slab's free faces can set its gap. The melt's height is fixed by an assumed volume for each oxide, which the added thickness mostly repeats.", "note": "This is one small glass. Its step scatters from glass to glass by 0.6 to 1.2 V, depending on the layer, so only the mean of many is a prediction. A state's shares are as our DFT code divides it among the atoms, and another division would give other shares.", "caution": "Some of these results are doubtful; see the notes after them.", "zero_of_the_shifts": "The blank only adds HfO₂ to HfO₂, which should shift nothing, yet its vacuum step lies 0.26 ± 0.05 V from that of the stack with no layer, for an unknown cause. So the zero of these shifts is unsure by about that much, and those from the blank were mostly more negative than the measured ones.", "threshold_shift_of_all_cells_V": {"mean": -0.546, "standard_error": 0.064, "cells": 127, "mean_from_the_stack_with_no_layer": -0.279}, "r2SCAN": {"vacuum_step_hafnia_less_silica_eV": -0.231, "slab_gap_eV": 0.509, "highest_filled_state_shares": {"O": 0.95, "Si": 0.0, "Hf": 0.04, "Pm": 0.0, "Ce": 0.0}, "lowest_empty_state_shares": {"O": 0.04, "Si": 0.0, "Hf": 0.0, "Pm": 0.0, "Ce": 0.96}, "threshold_shift_V": -1.134, "largest_force_left_eV_per_angstrom": 0.262, "dopants": {"Ce": {"effective_coordination_number": 4.1, "oxygen_bond_angstrom": 2.164, "share_of_its_oxygens_on_Si": 0.78, "share_of_its_oxygens_on_Hf": 0.22}, "Pm": {"effective_coordination_number": 6.05, "oxygen_bond_angstrom": 2.385, "share_of_its_oxygens_on_Si": 0.43, "share_of_its_oxygens_on_Hf": 0.68}}, "Si_O_Si_bridges": 40, "oxygens_on_one_Si": 16, "O_O_bonds": 0}, "structure_from_the_learned_potentials": {"cell_angstrom": [10.5, 10.5, 30.0], "elements": "O O O O O Si Si O Si Si Si Si O O O O O O Si O O O Si O Si Si O Si Si O O O O O O Si O O O O Si O O O O Si Si Si O O O Si Si Si O O O O O O O Si O O O Si O O Si Si O O Hf O O O Hf Hf O O O O Hf O O Hf O O Hf O Hf O O O Hf O O O O O Hf Hf O O O O O O O Hf O O O O O O O Hf Hf Hf Hf O O O O O Hf O O Hf Hf O O Hf Hf O O Hf Hf O Hf Hf O O O O O O O O O Pm O Pm Pm Ce O O Pm O Pm O Ce Pm O", "tags": "000111011101001011000011101100111010001100010100101011000010011110001111122112112121112111222211122221122222211211121122211122222212112112111221111111111111111111111", "positions_angstrom": [[0.65, 7.372, 8.948], [7.923, 1.244, 9.177], [8.606, 9.774, 6.164], [5.893, 4.026, 12.756], [0.479, 1.44, 11.353], [7.454, 7.238, 10.283], [7.054, 9.508, 6.607], [6.186, 8.235, 10.494], [8.019, 2.848, 9.532], [2.375, 5.088, 13.342], [3.577, 5.791, 7.539], [0.374, 7.156, 14.562], [9.646, 9.429, 8.472], [1.666, 3.479, 5.612], [8.954, 7.863, 10.451], [0.365, 2.667, 7.71], [9.308, 3.249, 10.392], [1.381, 3.869, 10.636], [6.63, 6.561, 7.342], [2.725, 1.775, 7.234], [2.504, 6.864, 6.94], [7.392, 6.573, 8.787], [5.432, 3.236, 11.449], [1.136, 8.559, 14.42], [7.426, 10.44, 15.769], [6.426, 0.661, 8.914], [5.37, 0.381, 10.115], [0.116, 3.017, 11.29], [10.016, 9.482, 6.904], [9.395, 3.806, 5.839], [10.143, 3.361, 12.812], [7.143, 6.258, 11.547], [4.622, 9.605, 12.49], [0.58, 0.2, 6.721], [8.999, 10.128, 16.089], [1.262, 1.297, 7.723], [8.175, 3.65, 8.152], [7.003, 2.709, 5.913], [2.603, 3.981, 16.709], [2.018, 3.511, 13.494], [0.353, 3.848, 6.564], [1.536, 0.612, 9.152], [5.041, 6.431, 7.631], [6.647, 3.129, 10.364], [3.737, 4.37, 6.793], [3.862, 4.554, 15.889], [5.783, 1.675, 6.222], [3.136, 2.977, 6.228], [6.725, 9.076, 16.289], [4.432, 2.27, 5.495], [4.986, 1.771, 12.164], [7.929, 3.869, 6.566], [2.814, 4.639, 10.421], [1.365, 0.284, 10.686], [6.676, 9.743, 8.18], [6.801, 7.912, 6.437], [5.627, 1.62, 7.857], [6.175, 0.134, 5.78], [2.976, 5.563, 11.823], [0.434, 5.36, 7.18], [0.163, 8.031, 6.487], [10.214, 8.497, 9.678], [0.626, 9.338, 10.76], [6.94, 1.346, 16.437], [2.846, 0.358, 11.349], [0.928, 6.899, 7.393], [2.892, 5.455, 8.97], [7.207, 5.324, 6.455], [4.504, 0.346, 11.473], [0.598, 2.859, 14.106], [4.121, 3.679, 10.557], [1.117, 6.029, 13.598], [1.62, 0.475, 20.282], [1.663, 0.219, 22.492], [10.408, 8.325, 24.502], [6.944, 6.809, 20.932], [5.204, 7.574, 20.034], [3.411, 1.636, 22.975], [1.614, 8.162, 18.095], [1.897, 2.863, 19.014], [6.912, 0.266, 24.447], [2.942, 0.79, 16.292], [10.409, 6.884, 22.978], [3.716, 8.728, 15.828], [3.424, 1.316, 20.902], [8.699, 5.928, 20.209], [5.159, 7.999, 22.688], [3.001, 9.379, 19.94], [3.105, 9.489, 17.712], [7.468, 3.761, 15.148], [5.16, 9.472, 24.077], [8.671, 5.471, 22.493], [3.41, 0.267, 24.448], [8.657, 7.997, 22.691], [3.402, 2.212, 17.749], [4.747, 3.16, 15.94], [8.766, 0.532, 19.225], [6.906, 8.325, 24.505], [5.16, 2.75, 22.685], [6.911, 5.515, 24.447], [5.16, 4.222, 24.076], [1.605, 4.181, 20.575], [6.32, 9.388, 20.306], [10.413, 5.516, 24.452], [3.41, 5.517, 24.45], [3.411, 8.327, 24.503], [8.671, 0.219, 22.493], [1.662, 5.469, 22.493], [10.412, 0.265, 24.45], [1.617, 7.703, 20.007], [10.011, 4.196, 20.333], [8.66, 2.748, 22.69], [3.441, 7.06, 20.884], [0.015, 1.685, 20.888], [3.554, 5.27, 14.429], [1.659, 7.997, 22.692], [9.128, 2.909, 18.059], [5.35, 7.586, 16.19], [3.408, 6.887, 22.977], [6.908, 6.886, 22.978], [1.66, 9.472, 24.078], [5.348, 5.697, 19.291], [7.428, 4.146, 20.046], [7.091, 0.303, 14.205], [5.165, 0.223, 22.492], [10.412, 3.075, 24.5], [8.66, 9.471, 24.077], [6.908, 3.076, 24.501], [1.663, 2.748, 22.688], [1.662, 4.221, 24.077], [8.707, 9.554, 20.431], [3.412, 3.075, 24.502], [7.172, 6.426, 16.189], [5.302, 4.165, 20.481], [6.909, 1.638, 22.977], [4.774, 8.122, 18.133], [6.811, 1.711, 20.819], [8.664, 4.221, 24.077], [5.233, 0.564, 20.255], [0.279, 9.399, 20.466], [8.78, 2.532, 19.983], [10.412, 1.634, 22.976], [5.161, 5.472, 22.491], [3.471, 4.014, 21.075], [8.616, 7.986, 19.291], [5.734, 7.218, 14.018], [1.666, 5.697, 19.349], [4.433, 0.499, 18.405], [0.307, 6.574, 16.085], [0.03, 3.424, 15.494], [9.31, 7.234, 14.158], [2.569, 10.205, 14.296], [4.733, 5.67, 16.619], [0.434, 4.74, 17.501], [6.874, 4.376, 17.468], [5.106, 7.415, 12.141], [4.985, 2.994, 18.86], [1.564, 0.433, 18.283], [10.31, 1.27, 16.883], [0.794, 1.284, 14.334], [8.88, 7.802, 16.976], [10.396, 6.838, 20.92], [6.258, 2.262, 14.506], [7.735, 5.674, 13.86], [8.834, 5.669, 18.208]]}, "structure_after_r2SCAN": {"cell_angstrom": [10.5, 10.5, 30.0], "elements": "O O O O O Si Si O Si Si Si Si O O O O O O Si O O O Si O Si Si O Si Si O O O O O O Si O O O O Si O O O O Si Si Si O O O Si Si Si O O O O O O O Si O O O Si O O Si Si O O Hf O O O Hf Hf O O O O Hf O O Hf O O Hf O Hf O O O Hf O O O O O Hf Hf O O O O O O O Hf O O O O O O O Hf Hf Hf Hf O O O O O Hf O O Hf Hf O O Hf Hf O O Hf Hf O Hf Hf O O O O O O O O O Pm O Pm Pm Ce O O Pm O Pm O Ce Pm O", "tags": "000111011101001011000011101100111010001100010100101011000010011110001111122112112121112111222211122221122222211211121122211122222212112112111221111111111111111111111", "positions_angstrom": [[0.65, 7.372, 8.948], [7.923, 1.244, 9.177], [8.606, 9.774, 6.164], [5.835, 4.166, 12.646], [0.532, 1.464, 11.381], [7.448, 7.282, 10.261], [7.054, 9.508, 6.607], [6.107, 8.206, 10.414], [8.049, 2.846, 9.549], [2.677, 5.483, 13.188], [3.577, 5.791, 7.539], [0.98, 7.732, 14.309], [9.646, 9.429, 8.472], [1.666, 3.479, 5.612], [8.939, 7.926, 10.444], [0.365, 2.667, 7.71], [9.323, 3.231, 10.463], [1.432, 3.885, 10.589], [6.63, 6.561, 7.342], [2.725, 1.775, 7.234], [2.504, 6.864, 6.94], [7.392, 6.573, 8.787], [5.42, 3.272, 11.405], [1.95, 8.915, 13.878], [8.216, 11.158, 15.39], [6.426, 0.661, 8.914], [5.368, 0.375, 10.076], [0.198, 3.048, 11.3], [10.016, 9.482, 6.904], [9.395, 3.806, 5.839], [10.485, 3.538, 12.831], [7.237, 6.384, 11.602], [4.742, 9.723, 12.481], [0.58, 0.2, 6.721], [9.751, 10.806, 15.802], [1.262, 1.297, 7.723], [8.175, 3.65, 8.152], [7.003, 2.709, 5.913], [3.11, 4.814, 16.315], [2.435, 3.921, 13.44], [0.353, 3.848, 6.564], [1.536, 0.612, 9.152], [5.041, 6.431, 7.631], [6.661, 3.134, 10.351], [3.737, 4.37, 6.793], [4.396, 5.422, 15.583], [5.783, 1.675, 6.222], [3.136, 2.977, 6.228], [7.47, 9.797, 15.825], [4.432, 2.27, 5.495], [4.966, 1.827, 12.122], [7.929, 3.869, 6.566], [2.849, 4.658, 10.381], [1.386, 0.294, 10.701], [6.676, 9.743, 8.18], [6.801, 7.912, 6.437], [5.627, 1.62, 7.857], [6.175, 0.134, 5.78], [3.101, 5.76, 11.602], [0.434, 5.36, 7.18], [0.163, 8.031, 6.487], [10.232, 8.513, 9.678], [0.647, 9.348, 10.746], [7.79, 2.042, 16.167], [2.892, 0.384, 11.32], [0.928, 6.899, 7.393], [2.892, 5.455, 8.97], [7.207, 5.324, 6.455], [4.541, 0.407, 11.428], [1.052, 3.262, 14.092], [4.131, 3.679, 10.486], [1.378, 6.359, 13.465], [2.447, 1.573, 19.917], [2.497, 1.3, 22.106], [11.241, 9.406, 24.116], [7.818, 7.912, 20.555], [6.041, 8.591, 19.706], [4.244, 2.717, 22.59], [2.362, 9.323, 17.686], [2.685, 3.924, 18.753], [7.745, 1.347, 24.061], [3.939, 1.624, 15.886], [11.242, 7.966, 22.593], [4.399, 9.534, 15.549], [4.259, 2.385, 20.521], [9.511, 6.95, 19.834], [5.992, 9.08, 22.302], [3.756, 10.456, 19.559], [3.945, 10.53, 17.369], [7.976, 4.606, 14.88], [5.993, 10.553, 23.691], [9.504, 6.552, 22.107], [4.243, 1.348, 24.062], [9.49, 9.078, 22.305], [4.105, 3.147, 17.387], [5.36, 4.093, 15.759], [9.579, 1.527, 18.904], [7.739, 9.406, 24.119], [5.993, 3.832, 22.299], [7.745, 6.596, 24.062], [5.994, 5.303, 23.69], [2.441, 5.337, 20.202], [7.126, 10.421, 19.923], [11.246, 6.597, 24.066], [4.244, 6.598, 24.064], [4.244, 9.408, 24.117], [9.504, 1.3, 22.107], [2.496, 6.55, 22.107], [11.246, 1.346, 24.064], [2.399, 8.776, 19.566], [10.83, 5.231, 19.901], [9.494, 3.829, 22.304], [4.245, 8.119, 20.483], [0.813, 2.727, 20.519], [3.992, 5.956, 14.037], [2.493, 9.078, 22.306], [9.715, 3.886, 17.786], [5.988, 8.416, 15.986], [4.242, 7.968, 22.591], [7.741, 7.967, 22.593], [2.494, 10.553, 23.692], [6.241, 6.735, 18.904], [8.224, 5.188, 19.799], [7.795, 1.106, 13.874], [5.998, 1.304, 22.106], [11.245, 4.156, 24.114], [9.494, 10.552, 23.692], [7.742, 4.157, 24.115], [2.496, 3.829, 22.302], [2.496, 5.302, 23.691], [9.543, 10.49, 20.061], [4.246, 4.156, 24.116], [7.766, 7.189, 15.965], [6.09, 5.192, 20.116], [7.743, 2.719, 22.591], [5.559, 9.162, 17.839], [7.631, 2.76, 20.449], [9.497, 5.302, 23.691], [6.062, 1.606, 19.899], [1.098, 10.468, 20.069], [9.549, 3.557, 19.732], [11.245, 2.716, 22.59], [5.995, 6.553, 22.105], [4.28, 5.102, 20.754], [9.467, 9.008, 18.823], [6.264, 7.766, 13.865], [2.41, 6.766, 18.88], [5.247, 1.546, 18.077], [0.98, 7.328, 15.883], [0.55, 3.948, 15.449], [9.902, 7.985, 14.02], [3.111, 10.769, 14.143], [5.153, 6.613, 16.291], [1.055, 5.49, 17.293], [7.636, 5.251, 17.236], [5.192, 7.521, 12.221], [5.771, 4.04, 18.508], [2.424, 1.619, 17.855], [10.748, 2.005, 16.848], [1.345, 1.728, 14.424], [9.55, 8.542, 16.571], [11.2, 7.906, 20.529], [6.796, 2.962, 14.403], [8.258, 6.525, 13.766], [9.544, 6.586, 17.856]]}, "notes_on_the_results": {"known_limit": "Where our DFT code holds a lanthanide's 4f shell in the core, it uses pslibrary's PAW files with an added f projector. That projector was set by agreement with VASP, so a repeat in VASP isn't wholly independent. "}, "run_times": ["melt and quench of 2 cells with the learned potential PET-MAD, 64 runs (165 atoms): 2,588 to 6,067 s each on 4 vCPUs (AMD EPYC, Intel Xeon).", "r²SCAN relaxation in our DFT code, 128 runs (165 atoms): 529 to 2,604 s each on 16 vCPUs (AMD EPYC, Intel Xeon).", "HSE06 single point in our DFT code, 4 runs (165 atoms): 817 to 1,322 s each on 16 vCPUs (AMD EPYC, Intel Xeon)."]}